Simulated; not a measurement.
{"formula": "K2MnTe2", "space_group": "Ibam", "property": "electric field gradients and quadrupole couplings", "method": {"name": "r²SCAN+rVV10", "program": "dft", "known_error": "In our tests on 74 crystals, none a known magnet or with a U, 83 quadrupole couplings lay typically 10% from the measured ones, but small ones can be far off, and in four salts with nearly degenerate d orbitals Fe's Mössbauer splittings were mostly 1.6 to 3 times too large."}, "notes": ["The gradients are for atoms at rest. Vzz is the tensor's principal value of largest size. A coupling is the size of eQVzz/h, for the isotope's tabulated quadrupole moment Q (Stone, IAEA, INDC(NDS)-0833, 2021).", "Spin–orbit coupling is left out, which can move the gradients at and beside Te. In our tests it moved some heavy elements' by next to nothing, and Bi's in Bi₂Se₃ by over half.", "The gradients are those of the magnetic state, whose order, uneven filling of the orbitals or slight distortion can give a site a gradient or an asymmetry that the structure's symmetry forbids. Where it makes a site's atoms differ, the largest is given. An NQR line leaves out the hyperfine field of that order, which would split it.", "The remaining notes are on the crystal's structure and ground state.", "Without a U, the gap in r²SCAN+rVV10 of a compound with moments on an open d shell can be several times too narrow.", "With spin–orbit coupling a gap in r²SCAN+rVV10 is usually too narrow, so it needn't be nearer the real one than the gap without.", "r²SCAN+rVV10 can choose the wrong magnetic order, or give one to a crystal that really has none."], "structure": {"cell": {"a": 7.399, "b": 14.101, "c": 6.797}, "sites": [["K", "8j", 0.1757, 0.357, 0], ["Mn", "4a", 0, 0, 0.25], ["Te", "8j", 0.201, 0.1089, 0]], "relaxed_in": "r²SCAN+rVV10", "starting_structure": "a measured one from the Crystallography Open Database"}, "values": {"sites": {"K": {"Vzz_1e21_V_per_m2": -0.61, "asymmetry": 0.09, "isotope": "39K", "quadrupole_coupling_size_MHz": 0.884, "highest_NQR_line_MHz": 0.443}, "Mn": {"Vzz_1e21_V_per_m2": -0.78, "asymmetry": 0.44, "Vzz_axis": "along c", "isotope": "55Mn", "quadrupole_coupling_size_MHz": 6.22, "highest_NQR_line_MHz": 1.8}, "Te": {"Vzz_1e21_V_per_m2": -10.6, "asymmetry": 0.37}}}, "ground_state": {"method": "r²SCAN+rVV10", "program": "dft", "energy_above_hull_meV_per_atom": 0, "magnetic_order": "antiferromagnetic"}, "notes_on_the_results": {"notes": ["By Löwdin's projections, Mn's d orbitals hold 5.45 electrons, and dxy + dx²−y² − (dxz + dyz)/2 − dz² is −0.01, with z along the axis of Vzz. These counts move charge from anions to cations, so they compare only between sites with like neighbours, and to about 0.03 electron. A positive imbalance makes Vzz more positive, but uneven p orbitals, which aren't counted, often outweigh it."]}, "run_times": {"this_property": ["r²SCAN+rVV10 single point with electric field gradients (10 atoms, 135 k-points, spin-polarised): 34 s on 16 vCPUs (AMD EPYC).", "r²SCAN+rVV10 single point (10 atoms, 135 k-points, spin-polarised): 36 s on 16 vCPUs (AMD EPYC).", "Together these used 19 vCPU-minutes."]}}